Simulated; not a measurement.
{"formula": "Zr2Ti5Co2Zn", "space_group": "P4/mbm", "property": "plasma frequency and Fermi velocity", "method": {"name": "r²SCAN", "program": "The DFT code and BoltzTraP2 26.3.1", "known_error": "In our tests on 28 metals, its plasma frequencies missed the measured ones by 13% in the median and were mostly too high, most of all in the magnets Fe and FeSn, at 1.7 and 2.6 times the measured."}, "notes": ["BoltzTraP2 interpolated the bands from 1116 irreducible k-points. The sums over the Fermi surface are at 300 K, without spin–orbit coupling. The plasma frequency is Drude's, unscreened. All electrons are taken to have one mean free path λ, which isn't calculated. Correlations that make electrons heavier are left out.", "These are the figures of the magnetic order that is given, and can change much with that order.", "The remaining notes are on the crystal's structure and ground state.", "r²SCAN puts the magnetic metals Cr, Fe and Co too low in energy beside many of their compounds, so one that has been made can seem unstable, most of all where that element is among its competing phases."], "caution": "The crystal's structure or ground state is in some doubt; see the notes after the results.", "values": {"plasma_frequency_eV": 2.54, "rms_fermi_velocity_1e5_m_per_s": 1.95, "resistivity_times_mean_free_path_1e-16_ohm_m2": 16.7, "lowest_plasma_frequency_eV": 1.66, "highest_plasma_frequency_eV": 3.73, "resistivity_times_mean_free_path_along_best_axis_1e-16_ohm_m2": 8.82, "resistivity_times_mean_free_path_along_worst_axis_1e-16_ohm_m2": 30.2, "spin_polarisation_of_current_percent": -3}, "structure": {"cell": {"a": 10.412, "c": 3.071}, "sites": [["Zr", "4g", 0.1762, 0.6762, 0], ["Ti", "2c", 0, 0.5, 0.5], ["Ti", "8j", 0.0608, 0.2068, 0.5], ["Co", "4g", 0.372, 0.872, 0], ["Zn", "2a", 0, 0, 0]], "relaxed_in": "r²SCAN", "starting_structure": "a calculated one from the Alexandria database"}, "ground_state": {"method": "r²SCAN", "program": "dft", "energy_above_hull_meV_per_atom": 50, "magnetic_order": "ferrimagnetic", "kind_of_order_is_decided_in_this_method": false}, "notes_on_the_results": {"notes": ["The plasma frequency is 1.66 eV in the ab plane and 3.73 along c, with a root mean square of 2.54.", "The resistivity times λ is 30.2 × 10⁻¹⁶ Ω m² in the ab plane and 8.82 along c, with a harmonic mean of 16.7.", "The mean plasma frequency is 1.77 eV for the majority spin and 1.83 eV for the minority spin, which add in squares. In these sums the two spins have 0.50 and 0.58 states per eV and atom, with root-mean-square velocities of 1.99 and 1.91 × 10⁵ m/s. With one relaxation time, the current's spin polarisation is 3%, in favour of the minority spin.", "The remaining notes are on the crystal's structure and ground state.", "The magnetic order is undecided, since the lowest states are too close to rank with confidence. DFT often gives a metal weak moments that the real one lacks, so this one's may not be real."]}, "run_times": {"this_property": ["r²SCAN single point with band energies, 12 runs (20 atoms, 256 k-points, spin-polarised): from 56 s (bands at 42 k-points) to 3.4 min (bands at 372 k-points) on 16 vCPUs, summing to 24 min.", "BoltzTraP2, band interpolation and Boltzmann transport, 5 runs (20 atoms): from 5 s (36 bands, 84 irreducible k-points) to 27 s (36 bands, 1,116 irreducible k-points) on 4 vCPUs (AMD EPYC), summing to 54 s.", "Together these used 6.6 vCPU-hours."]}}